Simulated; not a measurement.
{"formula": "PdCrTaO6", "space_group": "P4_2nm", "property": "effective masses", "method": {"name": "r²SCAN+U without spin–orbit coupling or phonons, as the bare bands' conductivity masses, averaged over each edge's carriers at 300 K", "program": "The DFT code and BoltzTraP2 26.3.1"}, "notes": ["A carrier's mass is the harmonic mean over directions.", "The distance to the next band is the least at one k-point, among the states within 0.1 eV of the edge.", "The masses are averaged over magnetic domains.", "The moments are held in their order, which a real crystal may have lost at 300 K. Another order, even of nearly the same energy, can halve or double a heavy mass.", "These masses can depend strongly on the U, and with the same U two codes differed by a quarter in one of our tests. Real carriers in such a crystal may hop as small polarons, which are left out.", "The remaining notes are on the crystal's structure and ground state.", "In our tests on oxides, the gap in r²SCAN with a U missed measured ones by 0.5 eV on average, and was about as often too wide as too narrow.", "r²SCAN+U can choose the wrong magnetic order, or give one to a crystal that really has none."], "caution": "Some of these results are doubtful; see the notes after them.", "values": {"electron_mass_mₑ": 1.2, "electron_masses_by_direction_mₑ": {"in the ab plane": 1.0, "along c": 1.8}, "electron_density_of_states_mass_mₑ": 1.2, "effective_density_of_conduction_states_at_300_K_per_cm3": 3.1e+19, "distance_to_the_next_conduction_band_of_its_spin_eV": 0.12, "hole_mass_mₑ": 8.7, "hole_masses_by_direction_mₑ": {"in the ab plane": 8.3, "along c": 9.7}, "hole_density_of_states_mass_mₑ": 9.8, "effective_density_of_valence_states_at_300_K_per_cm3": 7.6e+20, "distance_to_the_next_valence_band_of_its_spin_eV": 0.0}, "structure": {"cell": {"a": 4.612, "c": 9.13}, "sites": [["Pd", "2a", 0, 0, 0], ["Cr", "2a", 0, 0, 0.3339], ["Ta", "2a", 0, 0, 0.6654], ["O", "4c", 0.1934, 0.1934, 0.1695], ["O", "4c", 0.1955, 0.1955, 0.5022], ["O", "4c", 0.1974, 0.1974, 0.8293]], "relaxed_in": "r²SCAN+U (U = 1 eV on Cr)", "starting_structure": "a calculated one from the Alexandria database"}, "ground_state": {"method": "r²SCAN+U", "program": "dft", "energy_above_hull_meV_per_atom": 15, "magnetic_order": "antiferromagnetic"}, "notes_on_the_results": {"notes": ["The gap of these bands, 0.70 eV, is well under HSE06's, 1.87, but HSE06 can overstate the gaps of such compounds, so either may be the nearer.", "The magnetic cell is twice as large as the crystal's primitive cell. That folds the bands, so the next band can be the same one, brought from another wavevector."], "on_the_method": {"known_error": "We have no test on magnets or on bands as narrow as its holes', whose masses depend strongly on the functional and the U, and whose real carriers often hop as small polarons."}}, "run_times": {"this_property": ["r²SCAN+U single point with band energies, 6 runs (36 atoms, 96 k-points, spin-polarised): from 52 s (bands at 1 k-point) to 5.4 min (bands at 320 k-points) on 16 vCPUs (AMD EPYC), summing to 21 min.", "BoltzTraP2, band interpolation and Boltzmann transport (36 atoms, 12 bands, 557 irreducible k-points): 5 s on 4 vCPUs (AMD EPYC).", "Together these used 5.6 vCPU-hours."]}}